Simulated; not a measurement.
{"formula": "C16H14O2S", "space_group": "P-1", "property": "band gap", "method": {"name": "HSE06, without phonons or spin–orbit coupling, but for the values that name the coupling", "program": "dft", "known_error": ""}, "notes": ["Coordinates of k are in the reciprocal axes of the conventional cell."], "values": {"band_gap_eV": 2.37, "gap_type": "direct", "valence_top_at": "zone-boundary point k = (0, 0, 0.5)", "conduction_bottom_at": "zone-boundary point k = (0, 0, 0.5)", "least_direct_gap_eV": 2.37, "band_gap_with_spin_orbit_eV": 2.37}, "structure": {"cell": {"a": 6.49, "b": 6.813, "c": 14.861, "alpha": 91.34, "beta": 93.26, "gamma": 105.57}, "sites": [["C", "2i", 0.0009, 0.2613, 0.0376], ["C", "2i", 0.0091, 0.2247, 0.5843], ["C", "2i", 0.0401, 0.2361, 0.6774], ["C", "2i", 0.056, 0.7514, 0.8017], ["C", "2i", 0.0794, 0.2808, 0.1281], ["C", "2i", 0.1098, 0.2679, 0.8783], ["C", "2i", 0.1519, 0.2947, 0.9687], ["C", "2i", 0.1866, 0.2665, 0.5317], ["C", "2i", 0.2228, 0.7891, 0.9807], ["C", "2i", 0.2463, 0.2908, 0.7209], ["C", "2i", 0.2779, 0.8057, 0.8211], ["C", "2i", 0.286, 0.3077, 0.8195], ["C", "2i", 0.3075, 0.8106, 0.6351], ["C", "2i", 0.3588, 0.823, 0.9115], ["C", "2i", 0.3921, 0.3194, 0.5724], ["C", "2i", 0.4249, 0.3342, 0.6664], ["H", "2i", -0.0129, 0.7326, 0.7329], ["H", "2i", 0.0531, 0.7833, 0.1509], ["H", "2i", 0.0995, 0.7957, 0.2834], ["H", "2i", 0.1521, 0.816, 0.4472], ["H", "2i", 0.1641, 0.2587, 0.4586], ["H", "2i", 0.2044, 0.9132, 0.6306], ["H", "2i", 0.2512, 0.3236, 0.1436], ["H", "2i", 0.2136, 0.6518, 0.6258], ["H", "2i", 0.2909, 0.7963, 0.0494], ["H", "2i", 0.3199, 0.3476, 0.9924], ["H", "2i", 0.3915, 0.611, 0.2303], ["H", "2i", 0.4223, 0.8469, 0.5832], ["H", "2i", 0.5323, 0.3546, 0.5333], ["H", "2i", 0.5305, 0.8622, 0.9268], ["O", "2i", 0.3743, 0.6093, 0.2978], ["O", "2i", 0.4767, 0.3583, 0.8524], ["S", "2i", 0.4676, 0.853, 0.7401]], "relaxed_in": "r²SCAN+rVV10", "starting_structure": "a measured one from the Crystallography Open Database"}, "ground_state": {"method": "r²SCAN+rVV10", "program": "dft", "energy_above_hull_meV_per_atom": 176, "band_gap_eV": 1.77, "magnetic_order": "none"}, "notes_on_the_results": {"notes": ["The valence bands are as high at the zone-boundary point k = (0.5, 0, 0), to within 0.01 eV.", "Spin–orbit coupling doesn't change the gap in r²SCAN on this structure, and so is taken not to change HSE06's.", "The remaining notes are on the crystal's structure and ground state.", "Its volume ends 6% smaller than in the measured structure from which it began. The calculation leaves out thermal and zero-point expansion."]}, "run_times": {"this_property": ["HSE06 single point with band energies (66 atoms, 18 k-points, bands at 8 k-points): 54 s on 32 vCPUs (Intel Xeon).", "r²SCAN single point, 2 runs (66 atoms): 13 s (18 k-points) and 15 s (72 k-points) on 16 vCPUs.", "r²SCAN single point with band energies, 2 runs (66 atoms, 18 k-points): 12 s (bands at 51 k-points) and 35 s (bands at 67 k-points) on 16 vCPUs.", "r²SCAN+SOC single point with band energies (66 atoms, 18 k-points, with a search for the band edges over many further k-points): 24 s on 16 vCPUs (AMD EPYC).", "Together these used 55 vCPU-minutes.", "Of these, the runs added for a study of the band edges with spin–orbit coupling (methods run: r²SCAN, r²SCAN+SOC) used 26 vCPU-minutes.", "A calculation may also rest on runs that weren't added for it."]}}